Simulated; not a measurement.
{"formula": "RbMg4Tl5", "space_group": "P4/mmm", "property": "optical response and colour of a metal", "method": {"name": "r²SCAN", "program": "dft", "known_error": "In our tests on 21 metals, its reflectance near 633 nm missed the measured one by 4 percentage points in the median, but by 19 to 28 in copper, TiN and AuAl₂, and in an earlier test by 38 in VN."}, "notes": ["The spectrum is that of independent particles, without local fields or spin–orbit coupling. The free electrons' damping isn't calculated, but taken as 0.1 eV. The transitions between bands are smeared by 0.1 eV, and their lifetimes, which would smooth peaks and dips, are left out.", "A reflectance is a flat surface's at normal incidence, and the colour is that of its mirror reflection in daylight. They and ε are means over polarisations. The film is free-standing and has that mean ε, and the sunlight is AM1.5G. The sphere is far smaller than the wavelength, and a value for a range is a mean over photon energy. The dip is the lowest clear local minimum from 390 to 750 nm, and its place is only rough.", "The lowest plasmon is taken as the first energy at which ε₁ rises through zero with an ε₂ under 2, or under 5 if that zero is sharp. The strongest peak of energy loss can lie far higher. Over 8 eV ε₁ often grazes zero, so the plasmon can be many eV wide, and another zero could have counted. Its energy hasn't been tested against measurement."], "structure": {"cell": {"a": 3.729, "c": 19.201}, "sites": [["Rb", "1a", 0, 0, 0], ["Mg", "2g", 0, 0, 0.2291], ["Mg", "2g", 0, 0, 0.4096], ["Tl", "1d", 0.5, 0.5, 0.5], ["Tl", "2h", 0.5, 0.5, 0.1394], ["Tl", "2h", 0.5, 0.5, 0.319]], "relaxed_in": "r²SCAN", "starting_structure": "a calculated one from the Alexandria database"}, "values": {"unscreened_plasma_energy_of_free_electrons_eV": 6.12, "least_unscreened_plasma_energy_over_polarisations_eV": 2.33, "polarisation_of_plasmon_and_onset": "across c", "lowest_plasmon_eV": 9.69, "interband_onset_eV": null, "reflectance_percent": {"450 nm": 59, "550 nm": 65, "633 nm": 88, "650 nm": 88}, "permittivity_at_633_nm": {"ε1": -21, "ε2": 8.8}, "dip_in_reflectance": {"wavelength_nm": 430, "reflectance_percent": 56}, "interband_ε2": {"0.5 eV": 131, "0.75 eV": 75, "1 eV": 45, "1.25 eV": 28, "1.5 eV": 29, "2 eV": 7.6, "3 eV": 16, "5 eV": 1.9}, "plasmonic_quality_−ε1/ε2_at_633_nm": 2.3, "colour_CIELAB": {"L*": 88, "a*": 11, "b*": 9, "C*": 14}, "sunlight_absorbed_by_an_opaque_piece_percent": 19, "daylight_through_a_10_nm_film_percent": 35, "width_of_hyperbolic_range_eV": 0.0, "absorption_of_a_small_sphere_in_water_um2_per_um3": {"400 to 700 nm": 17, "700 to 1350 nm": 1.2}, "mean_interband_ε2_from_800_to_2500_nm": 55}, "ground_state": {"method": "r²SCAN", "program": "dft", "energy_above_hull_meV_per_atom": 23, "magnetic_order": "none"}, "notes_on_the_results": {"notes": ["The free electrons' plasma energy is 6.12 eV (7.3 across c and 2.3 along c). The plasmon is given for light polarised across c, where the crystal conducts best. With the transitions between bands, the lowest plasmon lies at 9.69 eV, where that polarisation's ε₁ rises through zero and ε₂, with the free electrons' part, is 0.39.", "Up to 8 eV, the mean ε₂ of the transitions between bands has local peaks of 17 at 3.0 eV and 3.0 at 4.6 eV. For light polarised across c, the ε₂ of the transitions between bands is already over 1 at 0.3 eV, the lowest energy that is looked at, so no onset is given. A clear window, in which it stays under 1 just above the plasmon, is looked for only where the plasmon lies under 5 eV.", "At 633 nm, depending on the polarisation, it reflects 91% across c and 83% along c, a contrast of 7 points by the unrounded values.", "Between 0.5 and 5 eV, a small sphere of it in water absorbs with its most prominent peak at 2.24 eV, where its cross-section for each volume is 34 μm² per μm³ and ε is −5.0 + 4.6i for the polarisation that absorbs most. By 5 eV that cross-section has risen further, to 256. The sphere's plasmon needs ε₁ near −3.5 and a small ε₂.", "From 0.3 eV, the lowest energy that is looked at, to 0.94 eV, ε₁ is negative for one polarisation and positive for another. But to count as hyperbolic it has to be larger in size than ε₂ in both, and no such range is 0.05 eV wide. Within that stretch it comes nearest at 0.40 eV, where ε is −296 + 250i across c and 70 + 80i along c."]}, "run_times": {"this_property": ["r²SCAN single point with independent-particle optics (10 atoms, 256 k-points, 128-point k-mesh for the optics, 136 bands, k·p interpolation between the k-points): 48 s on 4 vCPUs (AMD EPYC)."]}}